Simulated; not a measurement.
{"formula": "Y3Fe2", "space_group": "P4/mbm", "property": "Bader charges", "method": {"name": "r²SCAN, with Bader's analysis of the density", "program": "our DFT code", "known_error": "In our tests on over 100 crystals, our DFT code's and VASP's mean charges of an element differed by 0.01 e in the median, and by about 0.3 e at most, in perchlorates, where our DFT code's match a calculation with all the electrons."}, "notes": ["Sites are numbered by element in the order of the structure's list, and are given only where an element's atoms differ by 0.05 e or more.", "A Bader charge is not an oxidation state: in a salt it's usually smaller, and in an alloy it also counts how the atoms share the space.", "Our own script averages the atoms' charges, and gives any maximum of the density on a bond between two like atoms of a non-metal or metalloid to those atoms.", "Electrons between the atoms, as in an electride, count as an atom's unless the density has a maximum there.", "The remaining notes are on the crystal's structure and ground state.", "r²SCAN puts the magnetic metals Cr, Fe and Co too low in energy beside many of their compounds, so one that has been made can seem unstable, most of all where that element is among its competing phases.", "r²SCAN can give a metal moments that are too large, or that the real one lacks, and can choose the wrong order."], "values": {"mean_charges_e": {"Y": 1.15, "Fe": -1.73}, "charges_of_unlike_sites_e": {"Y1": 0.85, "Y2": 1.3}, "mean_basin_volumes_Å3": {"Y": 20.5, "Fe": 29.2}}, "structure": {"cell": {"a": 7.65, "c": 4.095}, "sites": [["Y", "2a", 0, 0, 0], ["Y", "4h", 0.1735, 0.6735, 0.5], ["Fe", "4g", 0.3918, 0.8918, 0]], "relaxed_in": "r²SCAN", "starting_structure": "a calculated one from the Alexandria database"}, "ground_state": {"method": "r²SCAN", "program": "our DFT code", "energy_above_hull_meV_per_atom": 162, "magnetic_order": "ferromagnetic"}, "notes_on_the_results": {"notes": ["The remaining notes are on the crystal's structure and ground state.", "Another structure of this formula, one built by analogy in space group Pnnm, lies 43 meV per atom below the crystal."]}, "run_times": {"this_property": ["Our DFT code, r²SCAN single point with Bader charges (10 atoms, 512 k-points, spin-polarised): 31 s on 16 vCPUs (Intel Xeon)."]}}